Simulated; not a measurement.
{"fragment": "COOH", "formula": "CHO2", "face": "TiN(100)", "about": "Part of a network of reactions for the thermal atomic layer deposition of TiN on itself. The slab was cut from the crystal at rev-vdW-DF2's lattice (a = 4.230 Å), and is 6.4 Å thick, with its lowest 50% of atoms held and N and Ti outermost. In rev-vdW-DF2 it had the lowest surface energy of 6 endings with the film's own formula, of 6 low-index faces that aren't polar, each in its smallest cell. In rev-vdW-DF2's tests of this slab with Cl, CO and an adatom, a finer k-mesh than the energies' moved an energy of adsorption by up to 0.03 eV (1.4%), a wider cell (where the site was the same) by 0.010 eV (0.5%), and more held layers by 0.12 eV (6.2%), where the percentages are of those energies' mean size. Its low work function can bring the program's warning of density in the vacuum, but 7.5 Å more vacuum moved the energies of NH₃, NH₂ and Br by under 0.001 eV (0.1% of their binding). Vibrations are taken on a rigid slab, so by the reduced mass the stretch of a bond to one of its N, other than H's, can be a quarter or more too low.", "method": "Plane-wave PAW DFT. rev-vdW-DF2 made the structures and vibrations, from starts that learned potentials proposed, and r²SCAN+rVV10, optB88-vdW and RPBE are single points on those structures. optB88-vdW is close kin to rev-vdW-DF2, so their agreement shows little, and RPBE has no dispersion, so it binds large fragments too weakly. A star marks what is adsorbed. Each fragment is alone in its cell on a clean face, where a film that grows is crowded and rough. Energies are electronic, with no zero-point energy unless they say so. The slab is Ti48N48, with its lowest 48 atoms held, in a cell of 1.07 nm² by 22.5 Å, with a dipole correction. Its k-mesh is 2×2 shifted for structures and 3×3 for energies, which are extrapolated from a Gaussian smearing of 0.2 eV. Each energy had a search for lower electronic states. rev-vdW-DF2's also tested for a magnet, and the other methods have spin only where it found one. Free molecules and solids were relaxed in rev-vdW-DF2 too, in cells and meshes of their own, and each method has one cutoff for them and the slab. Atoms count as bonded within 1.22 times the sum of their covalent radii plus 0.1 Å, and hollows of different stacking aren't told apart. Wavenumbers are with the slab held still, so by the reduced mass the stretch of a bond to one of its atoms is too low, by up to about half where that atom is much the lighter.", "search": "The learned potential PET-MAD relaxed 112 starts, which were made by docking it at random sites. It then tried 64 changes to the lowest. Another learned potential relaxed 144 more starts. DFT relaxed 2 of the proposed structures.", "known_errors": ["Against 9 binding energies of H, O and small molecules on Ru, Rh and Ir, derived from measurements, the mean absolute error was 0.33 eV (29% of the mean size) in rev-vdW-DF2, 0.49 (43%) in r²SCAN+rVV10, 0.33 (29%) in optB88-vdW and 0.29 (25%) in RPBE. In rev-vdW-DF2, all of them were too strong. RPBE's error is mostly that of NH₃ and two alkanes, which it binds too weakly or not at all. In rev-vdW-DF2, 7 differences between them of over 0.2 eV (0.61 on average) were 25% off, and 100% had the right sign. So rev-vdW-DF2 missed our pass mark (0.2 eV and 25%, with differences under 50% off and 85% right in sign). Trends between faces are barely tested. No measured case had a halogen, a precursor or a large ligand, or was on Mo or a compound.", "A random 75 early fragments were searched again, about three times as hard and from another seed. In rev-vdW-DF2 that found a state over 0.1 eV lower (3% of a mean formation energy) in 6 of them, by at most 0.8 eV. The larger ones among them had had about 50 to 65 starts on PET-MAD, where later ones have 112."], "first_starts_that_became_something_else_on_PET-MAD": {"CO* + OH*": 28}, "formation_energy_eV": {"reaction": "2 H2O(g) + CH4(g) → COOH* + 3.5 H2(g)", "rev-vdW-DF2": 1.35, "r²SCAN+rVV10": 1.43, "optB88-vdW": 1.16, "RPBE": 2.07, "range": "0.91 eV, 61% of their mean size (0.27 eV without RPBE)", "signs": "agree"}, "in_rev-vdW-DF2": {"bonded": "O to 1 Ti; C to 1 Ti", "bonds_to_the_slab_Å": {"O1–Ti(s)": [2.18], "C2–Ti(s)": [2.27]}, "own_bonds_Å": {"O1–C2": 1.27, "C2–O3": 1.35, "O3–H4": 0.99}, "bader_charge_e": -0.68, "bader_charges_e": {"O1": -1.21, "C2": 1.09, "O3": -1.09, "H4": 0.53}, "work_function_eV": {"clean": 3.17, "with_it": 3.41}, "d_band_centre_of_the_bonded_atoms_when_clean_eV": 0.79, "largest_move_of_a_slab_atom_Å": 0.15, "wavenumbers_cm-1": "57 122 185 219 299 426 661 709 1083 1240 1430 3422", "poses_and_their_eV_above_it_on_the_structures_mesh": [["O to 1 Ti; C to 1 Ti", 0.0], ["O to 1 Ti; C to 1 N and 1 Ti", 0.53]], "structure_Å": "O1 0.00 0.00 2.04; C2 -0.70 -1.05 2.05; O3 -1.03 -1.53 3.27; H4 -0.62 -0.93 3.94; Ti(s) 0.39 0.59 -0.02; Ti(s) -1.25 -1.88 0.00"}, "run_times": ["a search for a fragment's poses with the learned potential PET-MAD (100 atoms): 658 s on 16 vCPUs (Intel Xeon).", "relaxations with a learned potential, and not DFT (100 atoms): 23 s on one shared H100.", "rev-vdW-DF2 relaxation of a slab, 3 runs (96 to 100 atoms): 72 to 154 s each on 16 vCPUs (Intel Xeon).", "rev-vdW-DF2 single point on a slab, with a search for lower electronic states, 3 runs (96 to 100 atoms): 50 to 317 s each on 16 vCPUs (AMD EPYC, Intel Xeon).", "r²SCAN+rVV10 single point on a slab, with a search for lower electronic states, 2 runs (96 to 100 atoms): 131 to 505 s each on 16 vCPUs (AMD EPYC, Intel Xeon).", "optB88-vdW single point on a slab, with a search for lower electronic states, 2 runs (96 to 100 atoms): 79 to 105 s each on 16 vCPUs (AMD EPYC, Intel Xeon).", "RPBE single point on a slab, with a search for lower electronic states, 2 runs (96 to 100 atoms): 39 to 47 s each on 16 vCPUs (AMD EPYC, Intel Xeon).", "rev-vdW-DF2 force constants of an adsorbate by finite differences in the DFT code (100 atoms): 338 s on 16 vCPUs (AMD EPYC)."]}